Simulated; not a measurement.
{"material": "amorphous SiO₂/largely crystalline HfO₂ with an oxide layer of 50% Ga and 50% Zr", "family": "dipole layers between amorphous silica and largely crystalline hafnia", "design": {"dopant": "Zr", "codopant": "Ga", "share": 50}, "added_cations_1e14_per_cm2": {"Ga": 3.63, "Zr": 3.63}, "method": "Learned potentials made this structure. NEP89 quenched the two films, and PET-MAD relaxed them, and then, with every mass set to 25 u, melted the middle of the stack at 5000 K, held it at 3200 K for 4.5 ps, cooled it to 1400 K in 9 ps and then to 100 K, and relaxed it. r²SCAN at 500 eV (PAW, Γ point, dipole correction) then relaxed it for up to 12 steps, towards 0.12 eV/Å. Atoms tagged 0 stayed where the potentials put them, and those tagged 2 moved as one body. The undoped stacks' and crystalline oxides' values were calculated beforehand in the DFT code, with the same PAW files. A threshold shift is the vacuum step of a blank, which is the same stack with a layer of HfO₂, less this stack's.", "check_against_measurements": "This method missed its check: for six elements, differences between mean shifts were 0.32 V off, where 0.25 was allowed and predicting no change gives 0.44. That supports a large change's direction, and not its size. The other quantities are unchecked. No measured shift was compared for Ga. No measured shift was compared for Zr.", "limits": "There is no silicon channel, gate metal or fixed charge, and the layer was put at the interface by hand. The potentials have no explicit long-range electrostatics. PET-MAD's energies favour large dipoles more than r²SCAN's do, so it probably exaggerates differences between layers. The slab's free faces can set its gap. The melt's height is fixed by an assumed volume for each oxide, which the added thickness mostly repeats.", "note": "This is one small glass. Its step scatters from glass to glass by 0.6 to 1.2 V, depending on the layer, so only the mean of many is a prediction. A state's shares are as the DFT code divides it among the atoms, and another division would give other shares.", "zero_of_the_shifts": "The blank only adds HfO₂ to HfO₂, which should shift nothing, yet its vacuum step lies 0.26 ± 0.05 V from that of the stack with no layer, for an unknown cause. So the zero of these shifts is unsure by about that much, and those from the blank were mostly more negative than the measured ones.", "threshold_shift_of_all_cells_V": {"mean": 0.006, "standard_error": 0.062, "cells": 125, "mean_from_the_stack_with_no_layer": 0.278}, "r2SCAN": {"vacuum_step_hafnia_less_silica_eV": -1.899, "slab_gap_eV": 3.905, "highest_filled_state_shares": {"O": 0.96, "Si": 0.0, "Hf": 0.04, "Ga": 0.0, "Zr": 0.0}, "lowest_empty_state_shares": {"O": 0.34, "Si": 0.0, "Hf": 0.3, "Ga": 0.01, "Zr": 0.36}, "threshold_shift_V": 0.306, "largest_force_left_eV_per_angstrom": 0.07, "dopants": {"Ga": {"effective_coordination_number": 3.93, "oxygen_bond_angstrom": 1.869, "share_of_its_oxygens_on_Si": 0.29, "share_of_its_oxygens_on_Hf": 0.71}, "Zr": {"effective_coordination_number": 5.83, "oxygen_bond_angstrom": 2.12, "share_of_its_oxygens_on_Si": 0.25, "share_of_its_oxygens_on_Hf": 0.7}}, "Si_O_Si_bridges": 43, "oxygens_on_one_Si": 10, "O_O_bonds": 0}, "structure_from_the_learned_potentials": {"cell_angstrom": [10.5, 10.5, 29.0], "elements": "O O O Si O Si O Si O O O Si Si O Si O Si O O Si O O O Si Si O O O Si Si O Si O Si O Si O Si O Si O O Si O Si O O O O Si O O O O O O O O O O Si O Si O Si O O O O O Si O O O O O Hf O Hf Hf Hf Hf O O O O Hf O O Hf O O Hf O O Hf O O Hf O O O Hf O O O O Hf O Hf Hf O O O Hf O Hf O Hf O Hf O O Hf O O O O O O O O O O Hf Hf O Hf O Hf O O Hf O Ga Zr Zr O O O Zr O O O Ga O Zr Ga Ga O O O O O O O", "tags": "0001011001011100000101101101110001101010100110110100101011000011010100011111211122112121222222122211211121212212221112121112222121121121221221121111111111111111111111", "positions_angstrom": [[5.747, 2.725, 7.837], [1.735, 3.892, 5.868], [0.318, 4.396, 8.015], [6.078, 3.286, 9.344], [6.294, 5.914, 7.697], [4.944, 1.634, 11.548], [2.186, 4.173, 9.832], [0.259, 4.372, 6.388], [9.318, 0.576, 5.607], [8.493, 4.182, 12.544], [5.131, 6.697, 5.601], [9.726, 8.848, 11.734], [0.823, 4.933, 9.448], [1.689, 0.501, 12.222], [8.843, 1.992, 6.267], [10.344, 5.91, 5.984], [7.461, 5.685, 8.799], [9.013, 8.357, 6.247], [1.593, 8.544, 7.971], [6.77, 7.988, 10.742], [6.5, 4.325, 5.646], [5.847, 8.853, 9.698], [9.724, 10.364, 12.417], [5.953, 2.95, 6.248], [1.522, 8.077, 9.544], [8.452, 2.217, 14.242], [3.918, 0.04, 8.834], [10.164, 4.569, 10.527], [10.045, 4.068, 12.062], [4.298, 8.959, 9.171], [9.634, 3.344, 5.777], [9.035, 6.769, 6.449], [1.346, 0.962, 8.639], [3.508, 3.932, 10.709], [4.95, 2.029, 13.138], [6.416, 5.857, 6.068], [0.386, 8.708, 10.565], [2.049, 9.017, 6.488], [6.152, 2.148, 10.535], [10.226, 0.905, 8.67], [7.069, 6.511, 10.141], [4.352, 7.884, 7.94], [3.193, 3.701, 6.596], [1.167, 6.507, 9.48], [7.938, 3.723, 14.004], [0.735, 9.336, 5.631], [3.034, 8.419, 10.102], [3.36, 4.706, 12.126], [9.304, 1.963, 7.836], [5.43, 9.493, 12.762], [8.743, 6.346, 8.021], [9.842, 10.011, 7.943], [0.054, 2.532, 12.271], [4.4, 3.028, 5.683], [8.265, 8.57, 11.087], [3.531, 5.275, 7.078], [4.874, 4.285, 9.859], [3.598, 2.317, 10.954], [7.236, 1.981, 5.932], [2.794, 10.474, 6.596], [9.833, 9.723, 6.343], [7.792, 6.409, 5.493], [0.205, 1.013, 11.764], [5.83, 8.061, 12.084], [3.943, 6.858, 6.704], [10.041, 1.041, 10.262], [7.516, 4.09, 9.116], [10.133, 7.996, 13.082], [2.828, 7.73, 5.89], [3.059, 2.506, 7.719], [2.815, 0.906, 7.948], [6.324, 3.982, 14.269], [3.749, 9.557, 17.392], [0.804, 9.501, 17.557], [5.748, 2.982, 19.822], [4.582, 6.405, 16.301], [0.488, 5.552, 23.076], [5.626, 8.135, 19.837], [7.538, 8.292, 16.097], [0.746, 7.695, 18.541], [2.238, 8.217, 21.972], [7.486, 5.553, 23.076], [8.857, 9.759, 15.267], [6.264, 1.224, 15.603], [7.488, 6.805, 21.493], [9.865, 7.229, 16.193], [9.237, 8.216, 21.974], [5.284, 0.298, 19.346], [7.485, 4.081, 21.689], [5.734, 2.966, 21.978], [0.486, 9.332, 21.689], [9.235, 4.405, 23.504], [7.488, 0.301, 23.082], [7.485, 1.555, 21.501], [4.171, 1.632, 17.276], [0.487, 0.3, 23.083], [5.741, 9.654, 23.504], [2.237, 4.403, 23.506], [2.77, 5.35, 16.918], [1.149, 4.876, 15.729], [7.489, 9.334, 21.685], [9.589, 0.15, 19.69], [7.444, 3.584, 18.585], [7.336, 1.476, 18.164], [5.732, 1.597, 23.455], [8.461, 4.815, 15.116], [2.235, 6.845, 23.444], [0.38, 3.731, 18.877], [5.736, 6.848, 23.446], [3.985, 5.553, 23.074], [6.361, 5.474, 15.77], [3.983, 4.08, 21.686], [9.235, 9.652, 23.507], [9.238, 1.595, 23.455], [10.492, 8.624, 14.908], [6.31, 3.89, 16.991], [7.701, 0.247, 19.624], [2.234, 1.593, 23.457], [7.404, 7.171, 19.264], [5.734, 4.407, 23.5], [3.944, 9.278, 19.432], [2.197, 8.26, 19.799], [2.043, 2.916, 19.937], [2.234, 2.963, 21.981], [0.486, 6.804, 21.491], [3.987, 6.806, 21.491], [2.239, 9.651, 23.502], [1.078, 5.604, 18.427], [9.239, 6.846, 23.448], [7.296, 6.693, 17.27], [0.843, 1.898, 17.918], [0.486, 1.553, 21.499], [7.322, 9.34, 18.13], [6.966, 7.088, 14.731], [9.235, 2.965, 21.98], [3.944, 2.399, 19.195], [3.984, 1.554, 21.499], [5.739, 8.217, 21.972], [0.508, 4.961, 12.996], [3.989, 0.3, 23.082], [3.991, 9.333, 21.688], [9.263, 3.068, 19.843], [5.751, 0.237, 17.279], [0.487, 4.08, 21.689], [0.75, 0.901, 19.668], [3.722, 8.131, 15.674], [2.307, 5.148, 13.776], [7.144, 5.302, 19.4], [9.349, 4.261, 17.604], [6.782, 10.052, 13.4], [4.736, 2.53, 15.053], [4.885, 0.014, 11.595], [3.599, 4.232, 15.196], [1.766, 9.597, 15.104], [2.643, 0.119, 13.701], [9.348, 7.736, 19.506], [2.109, 0.446, 17.009], [9.899, 5.283, 16.153], [7.69, 0.632, 14.483], [5.721, 9.092, 16.034], [2.636, 6.984, 14.358], [4.113, 9.393, 13.783], [3.469, 4.059, 18.165], [2.551, 0.442, 19.252], [2.963, 1.32, 15.08], [2.318, 7.365, 17.061]]}, "structure_after_r2SCAN": {"cell_angstrom": [10.5, 10.5, 29.0], "elements": "O O O Si O Si O Si O O O Si Si O Si O Si O O Si O O O Si Si O O O Si Si O Si O Si O Si O Si O Si O O Si O Si O O O O Si O O O O O O O O O O Si O Si O Si O O O O O Si O O O O O Hf O Hf Hf Hf Hf O O O O Hf O O Hf O O Hf O O Hf O O Hf O O O Hf O O O O Hf O Hf Hf O O O Hf O Hf O Hf O Hf O O Hf O O O O O O O O O O Hf Hf O Hf O Hf O O Hf O Ga Zr Zr O O O Zr O O O Ga O Zr Ga Ga O O O O O O O", "tags": "0001011001011100000101101101110001101010100110110100101011000011010100011111211122112121222222122211211121212212221112121112222121121121221221121111111111111111111111", "positions_angstrom": [[5.747, 2.725, 7.837], [1.735, 3.892, 5.868], [0.318, 4.396, 8.015], [6.096, 3.29, 9.325], [6.294, 5.914, 7.697], [4.911, 1.605, 11.42], [2.217, 4.202, 9.72], [0.259, 4.372, 6.388], [9.318, 0.576, 5.607], [8.428, 4.075, 12.3], [5.131, 6.697, 5.601], [9.754, 8.872, 11.733], [0.846, 4.966, 9.407], [1.716, 0.526, 11.998], [8.843, 1.992, 6.267], [10.344, 5.91, 5.984], [7.461, 5.685, 8.799], [9.013, 8.357, 6.247], [1.593, 8.544, 7.971], [6.818, 8.006, 10.672], [6.5, 4.325, 5.646], [5.912, 8.862, 9.604], [9.746, 10.408, 12.398], [5.953, 2.95, 6.248], [1.549, 8.101, 9.549], [8.451, 2.22, 14.121], [3.918, 0.04, 8.834], [10.173, 4.558, 10.436], [10.012, 4.054, 11.948], [4.328, 8.968, 9.156], [9.634, 3.344, 5.777], [9.035, 6.769, 6.449], [1.346, 0.962, 8.639], [3.52, 3.912, 10.587], [4.804, 1.921, 13.013], [6.416, 5.857, 6.068], [0.419, 8.749, 10.564], [2.049, 9.017, 6.488], [6.17, 2.15, 10.506], [10.226, 0.905, 8.67], [7.105, 6.509, 10.139], [4.352, 7.884, 7.94], [3.193, 3.701, 6.596], [1.176, 6.534, 9.5], [7.877, 3.679, 13.768], [0.735, 9.336, 5.631], [3.069, 8.421, 10.099], [3.339, 4.638, 12.017], [9.304, 1.963, 7.836], [5.434, 9.494, 12.59], [8.743, 6.346, 8.021], [9.842, 10.011, 7.943], [0.117, 2.563, 12.222], [4.4, 3.028, 5.683], [8.297, 8.598, 11.058], [3.531, 5.275, 7.078], [4.906, 4.308, 9.815], [3.601, 2.292, 10.763], [7.236, 1.981, 5.932], [2.794, 10.474, 6.596], [9.833, 9.723, 6.343], [7.792, 6.409, 5.493], [0.208, 1.042, 11.695], [5.81, 8.046, 11.959], [3.943, 6.858, 6.704], [9.98, 1.072, 10.237], [7.516, 4.09, 9.116], [10.142, 8.043, 13.088], [2.828, 7.73, 5.89], [3.059, 2.506, 7.719], [2.815, 0.906, 7.948], [6.26, 3.911, 13.96], [3.673, 9.535, 17.021], [0.63, 9.414, 17.023], [5.656, 2.886, 19.44], [4.524, 6.407, 16.089], [0.364, 5.446, 22.671], [5.485, 8.017, 19.423], [7.456, 8.222, 15.713], [0.588, 7.61, 18.143], [2.115, 8.111, 21.566], [7.363, 5.447, 22.671], [8.811, 9.73, 15.107], [6.229, 1.149, 15.338], [7.365, 6.699, 21.088], [9.855, 7.147, 16.07], [9.113, 8.11, 21.569], [5.18, 0.184, 19.009], [7.362, 3.975, 21.284], [5.61, 2.859, 21.573], [0.363, 9.226, 21.284], [9.112, 4.299, 23.098], [7.365, 0.195, 22.677], [7.361, 1.448, 21.096], [4.137, 1.598, 16.954], [0.364, 0.194, 22.678], [5.618, 9.548, 23.099], [2.113, 4.297, 23.101], [2.736, 5.328, 16.686], [1.115, 4.791, 15.517], [7.366, 9.228, 21.28], [9.536, 0.059, 19.268], [7.34, 3.484, 18.178], [7.245, 1.381, 17.84], [5.608, 1.491, 23.05], [8.372, 4.835, 14.822], [2.112, 6.739, 23.039], [0.265, 3.662, 18.498], [5.613, 6.742, 23.041], [3.862, 5.447, 22.669], [6.229, 5.446, 15.432], [3.86, 3.974, 21.281], [9.111, 9.546, 23.102], [9.115, 1.489, 23.05], [10.536, 8.68, 14.942], [6.16, 3.753, 16.58], [7.651, 0.134, 19.265], [2.111, 1.487, 23.052], [7.271, 7.074, 18.874], [5.611, 4.301, 23.095], [3.815, 9.178, 19.046], [2.044, 8.218, 19.407], [1.89, 2.781, 19.541], [2.111, 2.856, 21.576], [0.363, 6.698, 21.086], [3.864, 6.699, 21.086], [2.116, 9.545, 23.097], [0.962, 5.551, 18.135], [9.116, 6.74, 23.043], [7.234, 6.611, 16.875], [0.726, 1.84, 17.498], [0.363, 1.447, 21.094], [7.236, 9.239, 17.779], [6.827, 7.023, 14.364], [9.111, 2.859, 21.575], [3.851, 2.308, 18.86], [3.86, 1.448, 21.094], [5.616, 8.111, 21.567], [0.37, 5.023, 12.904], [3.866, 0.194, 22.677], [3.868, 9.227, 21.283], [9.151, 2.968, 19.447], [5.686, 0.133, 16.967], [0.363, 3.974, 21.284], [0.663, 0.872, 19.262], [3.67, 8.11, 15.37], [2.225, 5.109, 13.584], [6.99, 5.201, 18.972], [9.232, 4.18, 17.245], [6.801, 10.036, 13.203], [4.735, 2.546, 14.933], [4.88, -0.014, 11.41], [3.597, 4.259, 14.996], [1.832, 9.61, 14.815], [2.706, 0.186, 13.445], [9.206, 7.66, 19.167], [2.051, 0.446, 16.616], [9.842, 5.232, 15.835], [7.726, 0.61, 14.28], [5.656, 9.002, 15.724], [2.62, 6.934, 14.092], [4.111, 9.406, 13.583], [3.408, 4.022, 17.921], [2.434, 0.361, 18.824], [2.868, 1.386, 14.853], [2.225, 7.335, 16.76]]}, "run_times": ["melt and quench of 2 cells with the learned potential PET-MAD, 64 runs (166 atoms): 2,154 to 4,766 s each on 4 vCPUs (AMD EPYC, Intel Xeon).", "r²SCAN relaxation, 128 runs (166 atoms): 99 to 749 s each on 16 vCPUs (AMD EPYC, Intel Xeon).", "HSE06 single point, 4 runs (166 atoms): 464 to 892 s each on 16 vCPUs (AMD EPYC, Intel Xeon)."]}